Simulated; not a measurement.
{"formula": "Y4Ir13Si9", "space_group": "Pmmn", "property": "orbital make-up of the electronic states", "method": {"name": "r²SCAN, with Löwdin's projections of the states", "program": "our DFT code", "known_error": "In our tests on 61 crystals, our DFT code and VASP agreed within 0.05 eV on a centre and 1 point on a share nine times in ten, but another choice of orbitals often changes a share by 10 to 60% of itself, and typically moves a centre by 0.1 eV, or by 0.3 for an early metal's d and 0.7 for a metal's p."}, "notes": ["Our DFT code projects the states on free atoms' orbitals, made orthogonal by Löwdin's method, and our own script averages over energy, so counts and shares are approximate.", "A shell's centre is the mean energy of the middle 80% of its filled states, over all its element's atoms, and its marks are the means around their 10% and 90% points. Its count includes its share of the bonds, so a formally empty shell has one too.", "Energies are from the Fermi level, and states are counted down to −12 eV, or −17 for Y 4d and Si 3p. A shell may have gaps between its marks, so its centre is a mean and needn't be a level. Weight in a distant band can pull a mark far out, and the centre too.", "Densities of states are of both spins, and are converged to about 5%, except beside narrow peaks and in dips. Those at the Fermi level are averaged over about 0.1 eV, so beside a steep edge they take in its tail.", "The rest of the states lies in shells that aren't named, such as most elements' outer s, or in no orbital, as between the atoms. Most metals' empty p shells aren't projected on, so their neighbours' counts and shares take in part of that weight.", "The d shell of Y is wide enough to take in part of the neighbours' states, so its weight in the filled states and at the Fermi level can be too high.", "These states are calculated without spin–orbit coupling, which would split Ir 5d."], "structure": {"origin_choice": 2, "cell": {"a": 3.943, "b": 10.952, "c": 18.896}, "sites": [["Y", "2a", 0.25, 0.25, 0.0197], ["Y", "2b", 0.25, 0.75, 0.5221], ["Y", "4e", 0.25, 0.5592, 0.7083], ["Ir", "2a", 0.25, 0.25, 0.3581], ["Ir", "2a", 0.25, 0.25, 0.7276], ["Ir", "2b", 0.25, 0.75, 0.8431], ["Ir", "4e", 0.25, 0.0495, 0.5469], ["Ir", "4e", 0.25, 0.0656, 0.1641], ["Ir", "4e", 0.25, 0.1225, 0.8556], ["Ir", "4e", 0.25, 0.5609, 0.039], ["Ir", "4e", 0.25, 0.6262, 0.3566], ["Si", "2a", 0.25, 0.25, 0.2314], ["Si", "2a", 0.25, 0.25, 0.6031], ["Si", "2b", 0.25, 0.75, 0.1026], ["Si", "4e", 0.25, 0.0605, 0.4195], ["Si", "4e", 0.25, 0.5672, 0.9145], ["Si", "4e", 0.25, 0.6242, 0.2289]], "relaxed_in": "r²SCAN", "starting_structure": "a calculated one from the Materials Cloud three-dimensional crystals database, as copied in the data set Massive Atomic Diversity"}, "values": {"filled_shells": {"Y 4d": {"electrons_per_atom": 2.1, "centre_eV": -3.17, "lower_mark_eV": -8.0, "upper_mark_eV": -0.5}, "Ir 5d": {"electrons_per_atom": 8.1, "centre_eV": -3.47, "lower_mark_eV": -6.3, "upper_mark_eV": -1.3}, "Si 3p": {"electrons_per_atom": 2.8, "centre_eV": -4.73, "lower_mark_eV": -7.5, "upper_mark_eV": -1.4}}, "states_at_the_fermi_level_per_eV_per_atom": 0.35, "mean_states_per_eV_per_atom_in_ranges_from_the_fermi_level": {"−1.5 to 0 eV": 0.51, "−0.3 to 0 eV": 0.38, "0 to 0.3 eV": 0.31, "0 to 1.5 eV": 0.37}, "shares_at_the_fermi_level_percent": {"Ir 5d": 45, "Y 4d": 22, "Si 3p": 21, "the rest": 12}, "states_at_the_fermi_level_per_eV_per_atom_of_its_element": {"Y 4d": 0.51, "Ir 5d": 0.31, "Si 3p": 0.22}}, "ground_state": {"method": "r²SCAN", "program": "our DFT code", "energy_above_hull_meV_per_atom": 0, "magnetic_order": "none"}, "notes_on_the_results": {"notes": ["Within 1.5 eV of the Fermi level the density of states, per eV and atom and averaged over about 0.1 eV, is highest (0.88) at the lower end of that range. Within 1.5 eV of the Fermi level it is lowest (0.29) at +1.45 eV."]}, "run_times": {"this_property": ["Our DFT code, r²SCAN single point with density of states (52 atoms, 108 k-points, 408-point k-mesh for the density of states): 11 min on 16 vCPUs (AMD EPYC)."]}}